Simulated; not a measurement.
{"formula": "CaLa2PtAl3Ge2", "space_group": "Amm2", "property": "electric field gradients and quadrupole couplings", "method": {"name": "r²SCAN", "program": "dft", "known_error": "These runs use's own PAW data, which differ from the ground state's."}, "notes": ["The gradients are for atoms at rest. Vzz is the tensor's principal value of largest size. A coupling is the size of eQVzz/h, for the isotope's tabulated quadrupole moment Q (Stone, IAEA, INDC(NDS)-0833, 2021). A site's number counts its element's sites in the structure's order.", "Spin–orbit coupling is left out, which can move the gradients at and beside Pt. In our tests it moved some heavy elements' by next to nothing, and Bi's in Bi₂Se₃ by over half.", "We haven't compared a gradient at Pt with measurement, so the known error doesn't cover it."], "caution": "Some of these results are doubtful; see the notes after them.", "structure": {"cell": {"a": 4.361, "b": 12.469, "c": 7.27}, "sites": [["Ca", "2a", 0, 0, 0], ["La", "4d", 0, 0.2091, 0.3782], ["Pt", "2a", 0, 0, 0.593], ["Al", "2b", 0.5, 0, 0.3628], ["Al", "4e", 0.5, 0.111, 0.6977], ["Ge", "4e", 0.5, 0.1626, 0.0876]], "relaxed_in": "r²SCAN", "starting_structure": "a calculated one from the Open Quantum Materials Database"}, "values": {"sites": {"Ca": {"Vzz_1e21_V_per_m2": 0.83, "asymmetry": 0.65, "isotope": "43Ca", "quadrupole_coupling_size_MHz": 0.817, "highest_NQR_line_MHz": 0.167}, "La": {"Vzz_1e21_V_per_m2": -3.2, "asymmetry": 0.88, "isotope": "139La", "quadrupole_coupling_size_MHz": 15.9, "highest_NQR_line_MHz": 3.13}, "Pt": {"Vzz_1e21_V_per_m2": -3.09, "asymmetry": 0.94, "Vzz_axis": "along b"}, "Al1": {"Vzz_1e21_V_per_m2": -1.66, "asymmetry": 0.3, "isotope": "27Al", "quadrupole_coupling_size_MHz": 5.88, "highest_NQR_line_MHz": 1.73}, "Al2": {"Vzz_1e21_V_per_m2": -2.56, "asymmetry": 0.42, "isotope": "27Al", "quadrupole_coupling_size_MHz": 9.08, "highest_NQR_line_MHz": 2.64}, "Ge": {"Vzz_1e21_V_per_m2": -14.8, "asymmetry": 0.27, "isotope": "73Ge", "quadrupole_coupling_size_MHz": 70.0, "highest_NQR_line_MHz": 11.6}}}, "ground_state": {"method": "r²SCAN", "program": "dft", "energy_above_hull_meV_per_atom": 55, "magnetic_order": "none"}, "notes_on_the_results": {"notes": ["By Löwdin's projections in the DFT code, Pt's d orbitals hold 8.92 electrons, and dxy + dx²−y² − (dxz + dyz)/2 − dz² is −0.04, with z along the axis of Vzz. These counts move charge from anions to cations, so they compare only between sites with like neighbours, and to about 0.03 electron. A positive imbalance makes Vzz more positive, but uneven p orbitals, which aren't counted, often outweigh it.", "The gradient at Pt is what is left of large parts that cancel.", "At Ca, La, Al1, Al2 and Ge, a coarser mesh of k-points may change the gradient by up to a quarter, or by 0.04 × 10²¹ V/m² where it is small.", "Where the asymmetry is near 1, Vzz's sign and axis say little."]}, "run_times": {"this_property": ["r²SCAN single point with electric field gradients (9 atoms, 2,112 k-points): 4.8 min on 4 vCPUs (Intel Xeon).", "r²SCAN single point with electric field gradients on a coarser k-mesh as a check (9 atoms, 960 k-points): 64 s on 4 vCPUs (Intel Xeon).", "r²SCAN single point (9 atoms, 448 k-points): 43 s on 4 vCPUs (AMD EPYC).", "Together these used 26 vCPU-minutes."]}}